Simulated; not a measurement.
{"series": "Zr on Sn in Zn₂SnO₄", "what_changes": "the dopant's concentration, and with it the shape of its ordered array", "about": "These values are gathered from the members' own records, and the series may have further members that aren't given here. A pair of members is compared in the methods that have both. The methods disagree on it if two put it in opposite orders, each by more than any stated margin, and it's otherwise too close to tell if one is within that margin. Signs are counted likewise. A percentage is null where the mean size is within the margin. Agreement between methods doesn't show that they're right.", "quantities": [{"quantity": "free electrons for each dopant, with holes negative", "methods_and_checks": ["Plane-wave PAW calculations in VASP 6.6.1 (our patched build) of ordered supercells with the undoped lattice, on r²SCAN's structures (with rVV10 in a layered host), with no spin–orbit coupling. Our own script unfolds their bands onto the host's."], "members": [{"member": "6.25% of the Sn sites (7.7×10²⁰ cm⁻³)", "r²SCAN": 0.0, "TASK": 0.0, "LAK": 0.0}, {"member": "12.5% of the Sn sites (1.5×10²¹ cm⁻³)", "HSE06": 0.0, "r²SCAN": 0.0, "TASK": 0.0, "LAK": 0.0}, {"member": "25% of the Sn sites (3.1×10²¹ cm⁻³)", "HSE06": 0.0, "r²SCAN": 0.0, "TASK": 0.0, "LAK": 0.0}], "agreement": {"margin": 0.15, "all methods": {"on_each_member's_sign": {"agree": 0, "disagree": 0, "too_close_to_tell": 3}, "on_each_pair's_order": {"agree": 0, "disagree": 0, "too_close_to_tell": 3}}, "TASK against r²SCAN": {"on_each_member's_sign": {"agree": 0, "disagree": 0, "too_close_to_tell": 3}, "on_each_pair's_order": {"agree": 0, "disagree": 0, "too_close_to_tell": 3}, "mean_difference": 0.0, "mean_absolute_difference_as_percent_of_the_mean_size": null, "mean_absolute_difference_in_changes_between_members_as_percent_of_their_mean_size": null}, "LAK against r²SCAN": {"on_each_member's_sign": {"agree": 0, "disagree": 0, "too_close_to_tell": 3}, "on_each_pair's_order": {"agree": 0, "disagree": 0, "too_close_to_tell": 3}, "mean_difference": 0.0, "mean_absolute_difference_as_percent_of_the_mean_size": null, "mean_absolute_difference_in_changes_between_members_as_percent_of_their_mean_size": null}, "HSE06 against r²SCAN": {"on_each_member's_sign": {"agree": 0, "disagree": 0, "too_close_to_tell": 2}, "on_each_pair's_order": {"agree": 0, "disagree": 0, "too_close_to_tell": 1}, "mean_difference": 0.0, "mean_absolute_difference_as_percent_of_the_mean_size": null, "mean_absolute_difference_in_changes_between_members_as_percent_of_their_mean_size": null}}}, {"quantity": "the gap between the cell's own filled and empty bands, at the undoped lattice, in eV", "methods_and_checks": ["Plane-wave PAW calculations in VASP 6.6.1 (our patched build) of ordered supercells with the undoped lattice, on r²SCAN's structures (with rVV10 in a layered host), with no spin–orbit coupling. Our own script unfolds their bands onto the host's. It's over the k-points that were run, and counts the dopant's own bands. It's negative where they overlap, and isn't given where the carriers are clearly free or a band is partly filled."], "members": [{"member": "6.25% of the Sn sites (7.7×10²⁰ cm⁻³)", "r²SCAN": 2.086, "TASK": 2.977, "LAK": 2.345}, {"member": "12.5% of the Sn sites (1.5×10²¹ cm⁻³)", "HSE06": 3.371, "r²SCAN": 2.168, "TASK": 3.063, "LAK": 2.422}, {"member": "25% of the Sn sites (3.1×10²¹ cm⁻³)", "HSE06": 3.527, "r²SCAN": 2.312, "TASK": 3.217, "LAK": 2.569}], "agreement": {"margin": 0.01, "all methods": {"on_each_member's_sign": {"agree": 3, "disagree": 0}, "on_each_pair's_order": {"agree": 3, "disagree": 0}}, "TASK against r²SCAN": {"on_each_member's_sign": {"agree": 3, "disagree": 0}, "on_each_pair's_order": {"agree": 3, "disagree": 0}, "mean_difference": 0.897, "mean_absolute_difference_as_percent_of_the_mean_size": 41.0, "mean_absolute_difference_in_changes_between_members_as_percent_of_their_mean_size": 6.2}, "LAK against r²SCAN": {"on_each_member's_sign": {"agree": 3, "disagree": 0}, "on_each_pair's_order": {"agree": 3, "disagree": 0}, "mean_difference": 0.257, "mean_absolute_difference_as_percent_of_the_mean_size": 11.7, "mean_absolute_difference_in_changes_between_members_as_percent_of_their_mean_size": 2.2}, "HSE06 against r²SCAN": {"on_each_member's_sign": {"agree": 2, "disagree": 0}, "on_each_pair's_order": {"agree": 1, "disagree": 0}, "mean_difference": 1.21, "mean_absolute_difference_as_percent_of_the_mean_size": 54.0, "mean_absolute_difference_in_changes_between_members_as_percent_of_their_mean_size": 8.3}}}, {"quantity": "the change in the gap between the host's band edges, at the undoped lattice, in eV", "methods_and_checks": ["Plane-wave PAW calculations in VASP 6.6.1 (our patched build) of ordered supercells with the undoped lattice, on r²SCAN's structures (with rVV10 in a layered host), with no spin–orbit coupling. Our own script unfolds their bands onto the host's. None of these functionals has the carriers' dynamical screening, which narrows a real doped crystal's gap, and only the hybrid has part of their exchange. The gap's narrowing by carriers missed our check: for Si in β-Ga₂O₃ and Zn in GaAs, HSE06 gave only about 12% of that inferred from measurements, and the meta-GGAs about 5%. It missed our check on the differences between one host's dopants. The array's shape matters. For 147 dopants in two shapes of cell, scaled to one concentration, r²SCAN's change of gap differed by a median of 0.012 eV (28% of it), and for one in ten by over 0.04 eV, or more than its own size. The edges are the host's own, at 0.56 of the way from Γ to Z and at Γ, and each is the mean of any states that the dopant splits, at one k-point of the cell. Its own states, a split-off one or another valley may lie further into the gap."], "members": [{"member": "6.25% of the Sn sites (7.7×10²⁰ cm⁻³)", "r²SCAN": 0.088, "TASK": 0.092, "LAK": 0.087}, {"member": "12.5% of the Sn sites (1.5×10²¹ cm⁻³)", "HSE06": 0.176, "r²SCAN": 0.182, "TASK": 0.189, "LAK": 0.179}, {"member": "25% of the Sn sites (3.1×10²¹ cm⁻³)", "HSE06": 0.329, "r²SCAN": 0.341, "TASK": 0.36, "LAK": 0.337}], "agreement": {"margin": 0.01, "all methods": {"on_each_member's_sign": {"agree": 3, "disagree": 0}, "on_each_pair's_order": {"agree": 3, "disagree": 0}}, "TASK against r²SCAN": {"on_each_member's_sign": {"agree": 3, "disagree": 0}, "on_each_pair's_order": {"agree": 3, "disagree": 0}, "mean_difference": 0.01, "mean_absolute_difference_as_percent_of_the_mean_size": 4.9, "mean_absolute_difference_in_changes_between_members_as_percent_of_their_mean_size": 5.9}, "LAK against r²SCAN": {"on_each_member's_sign": {"agree": 3, "disagree": 0}, "on_each_pair's_order": {"agree": 3, "disagree": 0}, "mean_difference": -0.00267, "mean_absolute_difference_as_percent_of_the_mean_size": 1.3, "mean_absolute_difference_in_changes_between_members_as_percent_of_their_mean_size": 1.2}, "HSE06 against r²SCAN": {"on_each_member's_sign": {"agree": 2, "disagree": 0}, "on_each_pair's_order": {"agree": 1, "disagree": 0}, "mean_difference": -0.009, "mean_absolute_difference_as_percent_of_the_mean_size": 3.4, "mean_absolute_difference_in_changes_between_members_as_percent_of_their_mean_size": 3.8}}}, {"quantity": "the change in the gap once the lattice is free, in eV", "methods_and_checks": ["Plane-wave PAW calculations in VASP 6.6.1 (our patched build) of ordered supercells with the undoped lattice, on r²SCAN's structures (with rVV10 in a layered host), with no spin–orbit coupling. Our own script unfolds their bands onto the host's. None of these functionals has the carriers' dynamical screening, which narrows a real doped crystal's gap, and only the hybrid has part of their exchange. The gap's narrowing by carriers missed our check: for Si in β-Ga₂O₃ and Zn in GaAs, HSE06 gave only about 12% of that inferred from measurements, and the meta-GGAs about 5%. It missed our check on the differences between one host's dopants. The array's shape matters. For 147 dopants in two shapes of cell, scaled to one concentration, r²SCAN's change of gap differed by a median of 0.012 eV (28% of it), and for one in ten by over 0.04 eV, or more than its own size. The edges are the host's own, at 0.56 of the way from Γ to Z and at Γ, and each is the mean of any states that the dopant splits, at one k-point of the cell. Its own states, a split-off one or another valley may lie further into the gap. To that is added the undoped host's change of gap, in r²SCAN, under the strain that would free the doped cell."], "members": [{"member": "6.25% of the Sn sites (7.7×10²⁰ cm⁻³)", "r²SCAN": 0.084, "TASK": 0.087, "LAK": 0.082}, {"member": "12.5% of the Sn sites (1.5×10²¹ cm⁻³)", "HSE06": 0.167, "r²SCAN": 0.172, "TASK": 0.18, "LAK": 0.17}, {"member": "25% of the Sn sites (3.1×10²¹ cm⁻³)", "HSE06": 0.312, "r²SCAN": 0.324, "TASK": 0.342, "LAK": 0.319}], "agreement": {"margin": 0.01, "all methods": {"on_each_member's_sign": {"agree": 3, "disagree": 0}, "on_each_pair's_order": {"agree": 3, "disagree": 0}}, "TASK against r²SCAN": {"on_each_member's_sign": {"agree": 3, "disagree": 0}, "on_each_pair's_order": {"agree": 3, "disagree": 0}, "mean_difference": 0.00967, "mean_absolute_difference_as_percent_of_the_mean_size": 5.0, "mean_absolute_difference_in_changes_between_members_as_percent_of_their_mean_size": 6.3}, "LAK against r²SCAN": {"on_each_member's_sign": {"agree": 3, "disagree": 0}, "on_each_pair's_order": {"agree": 3, "disagree": 0}, "mean_difference": -0.003, "mean_absolute_difference_as_percent_of_the_mean_size": 1.6, "mean_absolute_difference_in_changes_between_members_as_percent_of_their_mean_size": 1.3}, "HSE06 against r²SCAN": {"on_each_member's_sign": {"agree": 2, "disagree": 0}, "on_each_pair's_order": {"agree": 1, "disagree": 0}, "mean_difference": -0.0085, "mean_absolute_difference_as_percent_of_the_mean_size": 3.4, "mean_absolute_difference_in_changes_between_members_as_percent_of_their_mean_size": 4.6}}}, {"quantity": "the lattice's mean linear strain over the dopants' density, in Å³", "methods_and_checks": ["r²SCAN in VASP 6.6.1 (our patched build): the stress of an ordered supercell, relaxed at the undoped lattice, over the host's stiffness. Against measured lattices, for 17 dopants in Si, Ge, diamond, GaAs, GaSb and two oxides, the median error in the strain over the dopants' density was 0.25 Å³, or 9%, with every sign right, which passed our check. In those oxides, Nb's in SrTiO₃ was 1% too large, and Sn's in In₂O₃ 37% too small. It has no layered host."], "members": [{"member": "6.25% of the Sn sites (7.7×10²⁰ cm⁻³)", "r²SCAN": 0.56}, {"member": "12.5% of the Sn sites (1.5×10²¹ cm⁻³)", "r²SCAN": 0.58}, {"member": "25% of the Sn sites (3.1×10²¹ cm⁻³)", "r²SCAN": 0.56}]}]}